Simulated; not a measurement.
{"formula": "La2AuAl3", "space_group": "Fmmm", "property": "orbital make-up of the electronic states", "method": {"name": "r²SCAN, with Löwdin's projections of the states", "program": "our DFT code", "known_error": "In our tests on 61 crystals, our DFT code and VASP agreed within 0.05 eV on a centre and 1 point on a share nine times in ten, but another choice of orbitals often changes a share by 10 to 60% of itself, and typically moves a centre by 0.1 eV, or by 0.3 for an early metal's d and 0.7 for a metal's p."}, "notes": ["Our DFT code projects the states on free atoms' orbitals, made orthogonal by Löwdin's method, and our own script averages over energy, so counts and shares are approximate.", "A shell's centre is the mean energy of the middle 80% of its filled states, over all its element's atoms, and its marks are the means around their 10% and 90% points. Its count includes its share of the bonds, so a formally empty shell has one too.", "Energies are from the Fermi level, and states are counted down to −12 eV, or −17 for La 5d and Al 3p. A shell may have gaps between its marks, so its centre is a mean and needn't be a level. Weight in a distant band can pull a mark far out, and the centre too.", "Densities of states are of both spins, and are converged to about 5%, except beside narrow peaks and in dips. Those at the Fermi level are averaged over about 0.1 eV, so beside a steep edge they take in its tail.", "The rest of the states lies in shells that aren't named, such as most elements' outer s, or in no orbital, as between the atoms. Most metals' empty p shells aren't projected on, so their neighbours' counts and shares take in part of that weight.", "The d shell of La is wide enough to take in part of the neighbours' states, so its weight in the filled states and at the Fermi level can be too high.", "The f shell of La is empty in the free atom, so its count is mixed in from other states, and its weight in the filled states and at the Fermi level depends much on the projection.", "These states are calculated without spin–orbit coupling, which would split Au 5d."], "structure": {"cell": {"a": 8.244, "b": 9.142, "c": 15.848}, "sites": [["La", "8f", 0.25, 0.25, 0.25], ["La", "8g", 0.2407, 0, 0], ["Au", "8i", 0, 0, 0.1685], ["Al", "8i", 0, 0, 0.3347], ["Al", "16m", 0, 0.2481, 0.4163]], "relaxed_in": "r²SCAN", "starting_structure": "a calculated one from the Alexandria database"}, "values": {"filled_shells": {"La 5d": {"electrons_per_atom": 2.1, "centre_eV": -1.95, "lower_mark_eV": -5.7, "upper_mark_eV": -0.2}, "La 4f": {"electrons_per_atom": 0.1, "centre_eV": -1.51, "lower_mark_eV": -4.8, "upper_mark_eV": -0.2}, "Au 5d": {"electrons_per_atom": 9.5, "centre_eV": -4.93, "lower_mark_eV": -5.7, "upper_mark_eV": -4.2}, "Al 3p": {"electrons_per_atom": 2.3, "centre_eV": -2.0, "lower_mark_eV": -5.5, "upper_mark_eV": -0.4}}, "states_at_the_fermi_level_per_eV_per_atom": 0.71, "mean_states_per_eV_per_atom_in_ranges_from_the_fermi_level": {"−1.5 to 0 eV": 0.73, "−0.3 to 0 eV": 0.68, "0 to 0.3 eV": 0.63, "0 to 1.5 eV": 0.51}, "shares_at_the_fermi_level_percent": {"La 5d": 53, "Al 3p": 34, "La 4f": 3, "Au 5d": 3, "the rest": 7}, "states_at_the_fermi_level_per_eV_per_atom_of_its_element": {"La 5d": 1.13, "La 4f": 0.073, "Au 5d": 0.11, "Al 3p": 0.48}}, "ground_state": {"method": "r²SCAN", "program": "our DFT code", "energy_above_hull_meV_per_atom": 48, "magnetic_order": "none"}, "notes_on_the_results": {"notes": ["Within 1.5 eV of the Fermi level the density of states, per eV and atom and averaged over about 0.1 eV, is highest (1.08) at −0.50 eV. It stays above half of that from −1.83 to +0.62 eV, which reaches beyond those 1.5 eV. Within 1.5 eV of the Fermi level it is lowest (0.22) at +1.25 eV.", "The remaining notes are on the crystal's structure and ground state.", "Another structure of this formula, one from Alexandria in space group P6_3/mmc, lies 10 meV per atom below the crystal."]}, "run_times": {"this_property": ["Our DFT code, r²SCAN single point with density of states (12 atoms, 6×6×6 k-mesh, 12×12×12 k-mesh for the density of states): 54 s on 16 vCPUs (Intel Xeon)."]}}